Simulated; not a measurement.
{"material": "Pnma YF₃(010) on Fm-3m TaN(100)", "what": "A dielectric film's permittivity, and the inverse capacitance of its ideal interface, calculated in r²SCAN+rVV10", "check_against_measurements": "The interface capacitance from this method failed its check against measurements, so it is only an ideal, abrupt interface's and shouldn't be taken for a real device's. On six measured capacitors it did worse than guessing, being about 60 m²/F too low for two of amorphous Al₂O₃, for which sapphire stood in, and from 7 too low to 9 too high for the others. The permittivities were far better than guessing, but also missed the bars that were set beforehand: the static one through a few crystals with soft modes, and the electronic one narrowly.", "cell": {"method": "Both lattices are from r²SCAN+rVV10 in VASP, and the electrode is strained to fit the film. This is the pair's smallest fit, whose faces needn't be those that would grow. The learned potential PET-MAD, with D3's dispersion, relaxed 32 placings and chose the endings and how the two lie. r²SCAN+rVV10 in our DFT code then relaxed the stack to 0.01 eV/Å, within any symmetry that it nearly had, and with the electrode's last 3 Å held where that potential left it. The DFT runs have no spin. It wasn't searched for unstable modes, and nothing tests whether the two would react.", "film": {"bulk_lattice_lengths_A": [6.37, 6.835, 4.34], "atoms": 128, "thickness_between_outer_atoms_A": 26.6, "plane_at_the_interface_before_relaxing": "4 F"}, "electrode": {"bulk_lattice_lengths_A": [4.389, 4.389, 4.389], "atoms": 60, "thickness_between_outer_atoms_A": 9.3, "plane_at_the_interface_before_relaxing": "6 Ta and 6 N", "strain_in_the_plane": "−1.1% and −3.2%"}, "shortest_distance_across": "2.20 Å, from the electrode's Ta to the film's F"}, "definitions": "The permittivity is along the film's normal. For a film of thickness t, 1/C per area is t/(ε ε₀) plus this one interface's inverse capacitance, and a capacitor's other interface adds its own. t counts from where the film would begin if all its atoms had the density of its middle, and each Å by which that plane is moved into the film adds 11.29/ε m²/F. A negative value only means that the film acts thinner than t. The added oxide thickness is the same quantity in Å of SiO₂. The electrode's imperfect screening is included. A small part of that, the Fermi level's rise within its bands, was worked out from its levels outside the program. Here t counts from 1.62 Å above the electrode's highest atom. Our DFT code's own output counts t from the input's dielectric_boundary, midway between the two sides, and lacks that small part, so it prints another value.", "with_relaxed_ions": {"method": "r²SCAN+rVV10, on 6×2 k-points with 0.15 eV of Gaussian smearing. A charged sheet over the film draws in 3×10¹² holes per cm², and the values come from a straight line through the potential's change in the film. The ions relax in its field, at 0 K, with the film free along its normal and in shear but clamped in its plane. Constant forces cancel those that the first relaxation left. Electrons were tried first, with frozen ions, and gave no value.", "program": "Our DFT code (PAW, 500 eV)", "known_error": "The permittivity was a median of 4% from measurements at room temperature, on 39 crystals, but four of the five measured above 30 came out 18 to 110% too high. The inverse capacitance failed its check, and in trials on about 40 stacks a thicker film, a tighter relaxation or an electrode's finer k-mesh moved it by up to 0.8 m²/F, but for one that then fell into another structure.", "errors_from_the_lines_bend_and_any_leak_alone": {"permittivity": 0.05, "inverse_capacitance_m2_per_F": 0.1}, "static_permittivity": 8.96, "inverse_interface_capacitance_m2_per_F": -1.0, "added_oxide_thickness_A": -0.4}, "with_frozen_ions": {"method": "r²SCAN+rVV10, on 6×2 k-points with 0.15 eV of Gaussian smearing. A charged sheet over the film draws in 3×10¹² holes per cm², and the values come from a straight line through the potential's change in the film. The ions are frozen. Electrons were tried first, with frozen ions, and gave no value.", "program": "Our DFT code (PAW, 500 eV)", "known_error": "The permittivity was 5% too high on average, against 36 measured crystals. This inverse capacitance wasn't compared with measurements. A k-mesh twice as fine moved it by up to 0.3 m²/F on ten electrodes. VASP repeated it within 0.5 on five of the six stacks that had a value in both codes.", "errors_from_the_lines_bend_and_any_leak_alone": {"permittivity": 0.002, "inverse_capacitance_m2_per_F": 0.04}, "electronic_permittivity": 2.59, "inverse_interface_capacitance_m2_per_F": 0.3, "added_oxide_thickness_A": 0.1}, "bulk_crystal": {"method": "The dielectric response of the film's bulk crystal in r²SCAN+rVV10, along the film's normal, at 0 K and in a fixed cell", "program": "our DFT code", "known_error": "Against measurements, the electronic value was 5% too high on average (41 crystals). The static one was a median of 5% off (43), but up to 60% too high where a mode is soft, and over three times too high in rutile.", "pressure_at_this_lattice_GPa": 0.1, "static_permittivity": 8.93, "electronic_permittivity": 2.59}, "structure": {"about": "As relaxed above. The first 128 atoms are the film's.", "cell_in_the_plane_A": [[4.34, 0.0], [0.0, 12.739]], "symbols": "F F Y Y F F F F F F Y Y F F F F F F Y Y F F F F F F Y Y F F F F F F Y Y F F F F F F Y Y F F F F F F Y Y F F F F F F Y Y F F F F F F Y Y F F F F F F Y Y F F F F F F Y Y F F F F F F Y Y F F F F F F Y Y F F F F F F Y Y F F F F F F Y Y F F F F F F Y Y F F F F Ta N Ta N Ta N Ta N Ta N Ta N Ta N Ta N Ta N Ta N Ta N Ta N Ta N Ta N Ta N Ta N Ta N Ta N Ta N Ta N Ta N Ta N Ta N Ta N Ta N Ta N Ta N Ta N Ta N Ta N", "positions_A": "2.85 4.11 43.80; 3.82 0.93 43.80; 4.07 5.48 42.55; 2.60 2.30 42.55; 0.53 3.23 42.59; 1.80 0.05 42.59; 3.87 0.97 41.23; 2.81 4.15 41.23; 0.61 5.24 40.41; 1.72 2.05 40.41; 0.36 0.74 39.12; 1.97 3.93 39.12; 4.05 2.96 39.11; 2.62 6.14 39.11; 1.75 2.04 37.84; 0.59 5.22 37.84; 2.76 4.15 36.97; 3.92 0.97 36.97; 4.14 5.45 35.70; 2.53 2.26 35.70; 0.45 3.23 35.70; 1.88 0.05 35.70; 3.91 0.97 34.42; 2.76 4.15 34.42; 0.59 5.22 33.56; 1.74 2.04 33.56; 0.36 0.74 32.28; 1.98 3.93 32.28; 4.05 2.96 32.28; 2.62 6.14 32.28; 1.74 2.04 31.00; 0.59 5.22 31.00; 2.76 4.15 30.14; 3.91 0.96 30.14; 4.14 5.45 28.87; 2.53 2.26 28.87; 0.45 3.23 28.86; 1.88 0.05 28.86; 3.91 0.96 27.58; 2.76 4.15 27.60; 0.59 5.23 26.73; 1.74 2.03 26.72; 0.35 0.73 25.43; 1.97 3.92 25.47; 4.05 2.95 25.45; 2.63 6.14 25.46; 1.73 2.03 24.16; 0.60 5.22 24.19; 2.77 4.14 23.35; 3.90 0.96 23.28; 4.17 5.44 22.09; 2.50 2.26 22.04; 0.44 3.24 22.04; 1.88 0.09 21.93; 3.97 1.05 20.74; 2.71 4.20 20.87; 0.35 4.96 19.61; 1.75 2.28 19.72; 0.58 0.68 18.70; 2.76 4.12 18.64; 3.67 2.27 17.93; 2.35 6.27 19.02; 1.30 3.79 17.19; 3.73 5.66 17.21; 2.85 10.48 43.80; 3.82 7.30 43.80; 4.07 11.85 42.55; 2.60 8.67 42.55; 0.53 9.60 42.59; 1.80 6.42 42.59; 3.87 7.34 41.23; 2.81 10.52 41.23; 0.61 11.61 40.41; 1.72 8.42 40.41; 0.36 7.11 39.12; 1.97 10.30 39.11; 4.05 9.33 39.11; 2.62 12.51 39.11; 1.75 8.41 37.84; 0.59 11.59 37.84; 2.76 10.52 36.97; 3.92 7.34 36.97; 4.14 11.82 35.70; 2.53 8.63 35.70; 0.45 9.60 35.70; 1.88 6.42 35.70; 3.91 7.34 34.42; 2.76 10.52 34.42; 0.59 11.59 33.56; 1.74 8.41 33.56; 0.36 7.11 32.28; 1.98 10.30 32.28; 4.05 9.33 32.28; 2.62 12.51 32.28; 1.74 8.41 31.00; 0.59 11.59 31.00; 2.76 10.52 30.13; 3.91 7.34 30.14; 4.15 11.81 28.85; 2.53 8.64 28.86; 0.45 9.60 28.86; 1.88 6.42 28.86; 3.92 7.34 27.59; 2.76 10.52 27.57; 0.59 11.59 26.70; 1.75 8.41 26.71; 0.36 7.13 25.45; 1.98 10.30 25.42; 4.05 9.34 25.43; 2.62 12.51 25.44; 1.74 8.41 24.15; 0.60 11.61 24.13; 2.76 10.55 23.28; 3.89 7.32 23.32; 4.16 11.80 21.96; 2.53 8.67 21.97; 0.46 9.59 22.04; 1.88 6.41 22.01; 3.98 7.28 20.81; 2.81 10.54 20.74; 0.68 11.57 19.84; 1.76 8.48 19.86; 0.26 7.14 18.69; 2.08 10.23 18.28; 4.04 9.25 18.68; 2.83 12.54 18.68; 1.59 8.12 17.27; 1.00 11.95 17.20; 3.47 1.59 6.37; 1.30 1.59 6.00; 1.30 1.60 8.30; 3.47 1.60 8.55; 3.37 1.59 10.85; 1.21 1.60 10.58; 1.44 1.60 12.96; 3.73 1.59 12.93; 3.38 1.59 14.95; 1.24 1.59 15.28; 3.47 5.84 6.37; 1.30 5.84 6.00; 1.30 5.85 8.30; 3.47 5.85 8.55; 3.38 5.86 10.86; 1.22 5.85 10.57; 1.46 5.86 12.94; 3.74 5.86 12.92; 3.46 5.82 14.98; 1.30 5.86 15.19; 1.30 3.71 6.37; 3.47 3.72 6.00; 3.47 3.72 8.30; 1.30 3.72 8.55; 1.41 3.72 10.85; 3.56 3.73 10.56; 3.31 3.73 12.90; 1.02 3.73 12.91; 1.33 3.73 15.00; 3.50 3.70 15.19; 3.47 10.08 6.37; 1.30 10.09 6.00; 1.30 10.09 8.30; 3.47 10.09 8.55; 3.37 10.09 10.84; 1.22 10.10 10.55; 1.42 10.08 12.96; 3.71 10.09 12.92; 3.39 10.13 15.15; 1.23 10.08 15.25; 1.30 7.96 6.37; 3.47 7.96 6.00; 3.47 7.97 8.30; 1.30 7.97 8.55; 1.40 7.98 10.87; 3.56 7.97 10.56; 3.31 7.99 12.96; 1.02 7.97 12.94; 1.38 7.99 15.01; 3.53 7.97 15.23; 1.30 12.21 6.37; 3.47 12.21 6.00; 3.47 12.22 8.30; 1.30 12.22 8.55; 1.40 12.21 10.86; 3.56 12.21 10.56; 3.31 12.19 12.92; 1.02 12.22 12.93; 1.31 12.18 15.01; 3.46 12.25 15.22"}, "run_times": ["structure search with the learned potential PET-MAD and D3 (188 atoms): 453 s on 16 vCPUs (AMD EPYC).", "r²SCAN+rVV10 relaxation of the stack in our DFT code (188 atoms): 918 s on 32 vCPUs (AMD EPYC).", "r²SCAN+rVV10 gating of the stack with frozen ions in our DFT code, 2 runs (188 atoms): 678 to 700 s each on 32 vCPUs (AMD EPYC).", "r²SCAN+rVV10 gating of the stack with relaxed ions in our DFT code (188 atoms): 4,404 s on 60 vCPUs (Intel Xeon).", "r²SCAN+rVV10 dielectric response of the bulk crystal in our DFT code (16 atoms): 50 s on 16 vCPUs (AMD EPYC)."]}